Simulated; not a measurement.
{"formula": "K2NpI4Cl2", "space_group": "C2/m", "property": "Bader charges", "method": {"name": "r²SCAN+U (U = 1 eV on Np), with Bader's analysis of the density", "program": "our DFT code", "known_error": "In our tests on over 100 crystals, our DFT code's and VASP's mean charges of an element differed by 0.01 e in the median, and by about 0.3 e at most, in perchlorates, where our DFT code's match a calculation with all the electrons."}, "notes": ["A Bader charge is not an oxidation state: in a salt it's usually smaller, and in an alloy it also counts how the atoms share the space.", "Our own script averages the atoms' charges, and gives any maximum of the density on a bond between two like atoms of a non-metal or metalloid to those atoms.", "The values leave out spin–orbit coupling.", "The remaining notes are on the crystal's structure and ground state.", "The ground state's moments on neptunium are the spins alone, without the orbital moments that spin–orbit coupling brings. The real moments on neptunium, and their order, may be quite different, or they may vanish.", "r²SCAN+U can choose the wrong magnetic order, or give one to a crystal that really has none."], "structure": {"cell": {"a": 13.295, "b": 8.372, "c": 8.226, "beta": 127.1}, "sites": [["K", "4i", 0.2468, 0, 0.7726], ["Np", "2a", 0, 0, 0], ["I", "8j", 0.0449, 0.2538, 0.2967], ["Cl", "4i", 0.2363, 0, 0.1505]], "relaxed_in": "r²SCAN+U (U = 1 eV on Np)", "starting_structure": "a calculated one from the Alexandria database"}, "values": {"mean_charges_e": {"K": 0.89, "Np": 2.08, "I": -0.62, "Cl": -0.69}, "mean_basin_volumes_Å3": {"K": 25.7, "Np": 20.1, "I": 54.4, "Cl": 36.8}}, "ground_state": {"method": "r²SCAN+U", "program": "our DFT code", "energy_above_hull_meV_per_atom": 52, "magnetic_order": "antiferromagnetic"}, "notes_on_the_results": {"notes": ["The remaining notes are on the crystal's structure and ground state.", "The spins lie 7.9 Å or more apart and hardly couple, so they would be paramagnetic at all but the lowest temperatures."]}, "run_times": {"this_property": ["Our DFT code, r²SCAN+U single point with Bader charges (18 atoms, 64 k-points, spin-polarised): 81 s on 16 vCPUs (Intel Xeon)."]}}